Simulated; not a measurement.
{"material": "amorphous SiO₂/largely crystalline HfO₂ with an oxide layer of 50% Ce and 50% In", "family": "dipole layers between amorphous silica and largely crystalline hafnia", "design": {"dopant": "Ce", "codopant": "In", "share": 50}, "added_cations_1e14_per_cm2": {"Ce": 3.63, "In": 3.63}, "method": "Learned potentials made this structure. NEP89 quenched the two films, and PET-MAD relaxed them, and then, with every mass set to 25 u, melted the middle of the stack at 5000 K, held it at 3200 K for 4.5 ps, cooled it to 1400 K in 9 ps and then to 100 K, and relaxed it. r²SCAN at 500 eV (PAW, Γ point, dipole correction) then relaxed it for up to 12 steps, towards 0.12 eV/Å. Atoms tagged 0 stayed where the potentials put them, and those tagged 2 moved as one body. The undoped stacks' and crystalline oxides' values were calculated beforehand in the DFT code, with the same PAW files. A threshold shift is the vacuum step of a blank, which is the same stack with a layer of HfO₂, less this stack's.", "check_against_measurements": "This method missed its check: for six elements, differences between mean shifts were 0.32 V off, where 0.25 was allowed and predicting no change gives 0.44. That supports a large change's direction, and not its size. The other quantities are unchecked. No measured shift was compared for Ce. No measured shift was compared for In.", "limits": "There is no silicon channel, gate metal or fixed charge, and the layer was put at the interface by hand. The potentials have no explicit long-range electrostatics. PET-MAD's energies favour large dipoles more than r²SCAN's do, so it probably exaggerates differences between layers. The slab's free faces can set its gap. The melt's height is fixed by an assumed volume for each oxide, which the added thickness mostly repeats.", "note": "This is one small glass. Its step scatters from glass to glass by 0.6 to 1.2 V, depending on the layer, so only the mean of many is a prediction. A state's shares are as the DFT code divides it among the atoms, and another division would give other shares.", "zero_of_the_shifts": "The blank only adds HfO₂ to HfO₂, which should shift nothing, yet its vacuum step lies 0.26 ± 0.05 V from that of the stack with no layer, for an unknown cause. So the zero of these shifts is unsure by about that much, and those from the blank were mostly more negative than the measured ones.", "threshold_shift_of_all_cells_V": {"mean": -0.339, "standard_error": 0.061, "cells": 121, "mean_from_the_stack_with_no_layer": -0.083}, "r2SCAN": {"vacuum_step_hafnia_less_silica_eV": -2.475, "slab_gap_eV": 1.725, "highest_filled_state_shares": {"Si": 0.03, "O": 0.95, "Hf": 0.0, "Ce": 0.0, "In": 0.01}, "lowest_empty_state_shares": {"Si": 0.0, "O": 0.04, "Hf": 0.01, "Ce": 0.95, "In": 0.0}, "threshold_shift_V": 1.079, "largest_force_left_eV_per_angstrom": 0.117, "dopants": {"Ce": {"effective_coordination_number": 4.97, "oxygen_bond_angstrom": 2.215, "share_of_its_oxygens_on_Si": 0.4, "share_of_its_oxygens_on_Hf": 0.5}, "In": {"effective_coordination_number": 4.5, "oxygen_bond_angstrom": 2.102, "share_of_its_oxygens_on_Si": 0.33, "share_of_its_oxygens_on_Hf": 0.5}}, "Si_O_Si_bridges": 41, "oxygens_on_one_Si": 14, "O_O_bonds": 0}, "structure_from_the_learned_potentials": {"cell_angstrom": [10.5, 10.5, 29.0], "elements": "Si O O Si O O O O O O O O O O Si O O O O Si O Si O Si O O O Si O O Si O Si Si O O O O O Si O O Si Si Si Si Si O O O O O O Si Si O O O Si Si Si Si O O O O O O Si Si O O O O Hf O O Hf Hf O O Hf O O O O O Hf Hf O O Hf Hf O O Hf O O O O O Hf O O O Hf Hf Hf O O Hf O O O Hf O O O O O O O O Hf O Hf Hf Hf Hf O O O O O O O O Hf Hf Hf Hf O O O O O O O Ce O O In Ce O O In Ce Ce O O O O O In In O", "tags": "1001111100110100100000001010110110011001000101000001100100111100111110012212212222211111122211212111212122211212122211221122112121112212122211111111111111111111111111", "positions_angstrom": [[5.58, 5.619, 9.8], [6.033, 1.217, 6.168], [3.886, 8.082, 8.484], [6.34, 2.845, 10.978], [1.03, 1.46, 14.122], [0.442, 5.85, 14.317], [0.311, 3.699, 12.958], [9.539, 7.482, 10.586], [4.447, 2.524, 7.895], [1.002, 2.716, 5.131], [4.835, 2.452, 11.366], [7.28, 2.396, 12.203], [8.086, 0.843, 7.854], [1.446, 7.656, 9.607], [3.244, 1.565, 8.424], [6.092, 9.52, 7.7], [3.012, 6.11, 13.397], [9.304, 9.105, 7.903], [6.905, 5.936, 5.897], [1.547, 9.244, 5.735], [5.449, 5.414, 8.147], [9.769, 4.477, 8.364], [0.288, 3.91, 7.264], [2.596, 6.413, 5.858], [5.659, 9.387, 12.926], [10.462, 9.365, 5.456], [6.761, 1.983, 9.67], [6.982, 0.121, 6.87], [5.433, 6.251, 13.105], [4.181, 5.72, 10.742], [2.14, 1.703, 5.746], [8.942, 1.951, 14.656], [4.084, 6.519, 12.182], [4.805, 9.402, 8.671], [7.857, 9.764, 5.802], [9.004, 3.183, 8.969], [2.626, 2.639, 18.0], [8.753, 5.523, 7.674], [1.642, 5.239, 5.26], [3.435, 1.698, 11.344], [5.622, 3.816, 5.995], [9.032, 7.354, 5.839], [8.516, 5.862, 6.11], [10.376, 1.526, 15.255], [4.952, 2.414, 6.344], [1.582, 2.847, 13.49], [9.152, 8.893, 6.268], [4.192, 6.049, 5.838], [2.104, 0.169, 5.194], [2.278, 7.878, 5.153], [9.487, 4.816, 5.249], [2.744, 1.818, 9.895], [1.466, 8.134, 14.713], [5.515, 5.344, 6.511], [2.284, 7.912, 8.235], [5.223, 9.563, 10.229], [2.138, 6.531, 7.413], [2.01, 1.713, 7.382], [8.29, 1.746, 9.188], [1.885, 6.605, 14.56], [0.38, 6.628, 10.314], [10.443, 5.265, 12.865], [3.814, 0.082, 8.262], [1.738, 9.137, 7.338], [0.103, 5.285, 9.467], [9.082, 0.851, 10.294], [6.453, 6.915, 10.203], [3.55, 0.178, 11.864], [4.577, 9.43, 11.726], [0.465, 4.179, 5.674], [3.65, 2.209, 5.396], [3.731, 8.052, 11.829], [7.256, 10.127, 23.802], [2.008, 3.116, 23.82], [7.484, 8.388, 19.762], [2.009, 10.12, 23.808], [4.452, 6.613, 23.869], [2.185, 8.51, 19.779], [5.881, 3.116, 22.328], [9.696, 3.12, 23.866], [7.256, 3.123, 23.796], [0.636, 10.121, 22.336], [9.698, 6.623, 23.86], [1.014, 4.939, 17.985], [4.211, 3.941, 16.612], [6.132, 10.106, 20.135], [0.783, 3.186, 20.192], [4.626, 3.316, 18.602], [7.555, 4.944, 19.705], [2.008, 6.623, 23.818], [4.452, 3.111, 23.864], [0.638, 3.122, 22.345], [2.092, 4.748, 19.804], [2.583, 3.588, 14.539], [10.021, 4.871, 22.05], [4.884, 9.881, 18.318], [2.045, 8.368, 21.856], [0.87, 10.066, 20.231], [1.011, 8.377, 18.202], [0.397, 2.82, 16.171], [7.293, 8.37, 21.851], [4.724, 5.033, 14.936], [10.019, 8.372, 22.044], [8.74, 6.842, 19.715], [2.047, 4.873, 21.863], [8.551, 8.371, 23.433], [3.3, 1.363, 23.441], [7.198, 1.463, 19.554], [3.913, 8.029, 18.847], [7.294, 4.878, 21.847], [2.034, 1.49, 19.715], [4.451, 10.113, 23.866], [7.772, 9.188, 11.433], [9.697, 10.121, 23.859], [8.547, 1.371, 23.43], [7.291, 1.372, 21.844], [6.385, 8.344, 18.053], [3.216, 10.396, 19.318], [10.02, 1.374, 22.046], [4.765, 1.364, 22.045], [3.394, 3.07, 20.225], [6.181, 4.78, 18.248], [4.77, 4.867, 22.053], [3.3, 8.363, 23.442], [3.726, 5.306, 18.853], [5.171, 6.568, 18.126], [8.548, 4.871, 23.433], [10.19, 9.891, 18.046], [5.882, 10.117, 22.334], [4.637, 9.664, 16.4], [0.456, 1.212, 18.419], [8.566, 10.062, 19.234], [2.044, 1.376, 21.856], [4.768, 8.365, 22.051], [6.078, 3.128, 20.174], [7.258, 6.622, 23.812], [8.52, 3.075, 19.933], [0.639, 6.622, 22.341], [5.887, 6.617, 22.339], [3.303, 4.864, 23.446], [2.172, 3.953, 16.492], [6.169, 6.636, 20.114], [2.45, 2.549, 12.218], [7.939, 8.043, 14.23], [0.865, 6.062, 11.758], [2.61, 5.898, 15.842], [6.166, 3.764, 14.91], [9.686, 10.023, 13.38], [8.053, 0.468, 12.812], [5.332, 6.562, 16.084], [5.486, 1.411, 18.295], [10.171, 6.644, 18.115], [6.078, 8.79, 15.119], [8.892, 5.549, 12.602], [6.898, 0.247, 15.018], [9.956, 8.66, 14.92], [9.863, 3.099, 18.228], [7.569, 7.155, 12.076], [8.835, 4.964, 18.062], [6.394, 4.389, 10.503], [9.361, 8.224, 16.936], [1.242, 6.615, 20.176], [10.28, 0.117, 16.105], [9.027, 9.332, 9.809], [7.139, 2.186, 15.718], [7.998, 1.906, 17.654]]}, "structure_after_r2SCAN": {"cell_angstrom": [10.5, 10.5, 29.0], "elements": "Si O O Si O O O O O O O O O O Si O O O O Si O Si O Si O O O Si O O Si O Si Si O O O O O Si O O Si Si Si Si Si O O O O O O Si Si O O O Si Si Si Si O O O O O O Si Si O O O O Hf O O Hf Hf O O Hf O O O O O Hf Hf O O Hf Hf O O Hf O O O O O Hf O O O Hf Hf Hf O O Hf O O O Hf O O O O O O O O Hf O Hf Hf Hf Hf O O O O O O O O Hf Hf Hf Hf O O O O O O O Ce O O In Ce O O In Ce Ce O O O O O In In O", "tags": "1001111100110100100000001010110110011001000101000001100100111100111110012212212222211111122211212111212122211212122211221122112121112212122211111111111111111111111111", "positions_angstrom": [[5.562, 5.706, 9.768], [6.033, 1.217, 6.168], [3.886, 8.082, 8.484], [6.357, 2.955, 10.941], [1.117, 1.734, 14.155], [0.5, 5.969, 14.347], [0.328, 3.866, 12.907], [9.477, 7.5, 10.536], [4.447, 2.524, 7.895], [1.002, 2.716, 5.131], [4.862, 2.532, 11.316], [7.297, 2.596, 12.193], [8.086, 0.843, 7.854], [1.426, 7.678, 9.596], [3.244, 1.565, 8.424], [6.092, 9.52, 7.7], [2.99, 6.374, 13.326], [9.304, 9.105, 7.903], [6.905, 5.936, 5.897], [1.547, 9.244, 5.735], [5.449, 5.414, 8.147], [9.769, 4.477, 8.364], [0.288, 3.91, 7.264], [2.596, 6.413, 5.858], [5.63, 9.518, 12.903], [10.462, 9.365, 5.456], [6.792, 2.021, 9.694], [6.982, 0.121, 6.87], [5.398, 6.431, 12.99], [4.144, 5.815, 10.687], [2.14, 1.703, 5.746], [8.958, 2.287, 14.492], [4.05, 6.687, 12.073], [4.805, 9.402, 8.671], [7.857, 9.764, 5.802], [9.002, 3.202, 8.974], [2.444, 3.166, 17.912], [8.753, 5.523, 7.674], [1.642, 5.239, 5.26], [3.443, 1.823, 11.322], [5.622, 3.816, 5.995], [9.032, 7.354, 5.839], [8.516, 5.862, 6.11], [10.364, 1.898, 15.161], [4.952, 2.414, 6.344], [1.644, 3.085, 13.435], [9.152, 8.893, 6.268], [4.192, 6.049, 5.838], [2.104, 0.169, 5.194], [2.278, 7.878, 5.153], [9.487, 4.816, 5.249], [2.732, 1.864, 9.884], [1.337, 8.4, 14.552], [5.515, 5.344, 6.511], [2.284, 7.912, 8.235], [5.241, 9.672, 10.214], [2.138, 6.531, 7.413], [2.01, 1.713, 7.382], [8.302, 1.768, 9.171], [1.85, 6.904, 14.452], [0.339, 6.672, 10.292], [10.433, 5.424, 12.895], [3.814, 0.082, 8.262], [1.738, 9.137, 7.338], [0.086, 5.296, 9.486], [9.113, 0.895, 10.277], [6.398, 7.022, 10.185], [3.544, 0.318, 11.88], [4.566, 9.577, 11.692], [0.465, 4.179, 5.674], [3.65, 2.209, 5.396], [3.7, 8.21, 11.713], [7.046, 10.65, 23.654], [1.798, 3.639, 23.672], [7.282, 8.891, 19.624], [1.798, 10.643, 23.66], [4.241, 7.136, 23.721], [2.019, 9.036, 19.632], [5.67, 3.639, 22.18], [9.485, 3.643, 23.718], [7.045, 3.646, 23.648], [0.425, 10.644, 22.188], [9.487, 7.146, 23.712], [0.855, 5.432, 17.814], [4.117, 4.345, 16.517], [5.929, 10.597, 20.001], [0.572, 3.708, 20.042], [4.469, 3.809, 18.492], [7.38, 5.438, 19.574], [1.798, 7.146, 23.67], [4.241, 3.634, 23.716], [0.427, 3.645, 22.197], [1.907, 5.241, 19.648], [2.598, 3.92, 14.455], [9.81, 5.394, 21.902], [4.701, 10.389, 18.176], [1.834, 8.891, 21.708], [0.664, 10.568, 20.078], [0.869, 8.893, 18.057], [0.315, 3.241, 16.047], [7.082, 8.893, 21.703], [4.681, 5.417, 14.853], [9.808, 8.895, 21.896], [8.554, 7.361, 19.637], [1.837, 5.396, 21.715], [8.34, 8.894, 23.285], [3.09, 1.886, 23.293], [7.04, 1.954, 19.399], [3.735, 8.544, 18.707], [7.084, 5.401, 21.699], [1.843, 2.01, 19.574], [4.241, 10.636, 23.718], [7.782, 9.301, 11.42], [9.487, 10.644, 23.711], [8.337, 1.894, 23.282], [7.081, 1.894, 21.696], [6.204, 8.84, 17.905], [3.012, 10.909, 19.16], [9.809, 1.897, 21.898], [4.554, 1.887, 21.897], [3.2, 3.588, 20.12], [6.013, 5.284, 18.137], [4.559, 5.39, 21.905], [3.09, 8.886, 23.294], [3.544, 5.804, 18.707], [4.986, 7.057, 17.999], [8.337, 5.394, 23.285], [10.017, 10.396, 17.975], [5.671, 10.64, 22.186], [4.576, 10.191, 16.26], [0.265, 1.728, 18.297], [8.367, 10.575, 19.138], [1.834, 1.898, 21.708], [4.557, 8.888, 21.903], [5.898, 3.64, 20.053], [7.047, 7.145, 23.664], [8.331, 3.571, 19.762], [0.428, 7.144, 22.193], [5.676, 7.14, 22.191], [3.093, 5.387, 23.298], [2.061, 4.408, 16.348], [5.966, 7.156, 19.973], [2.511, 2.751, 12.179], [7.907, 8.352, 14.173], [0.828, 6.205, 11.769], [2.638, 6.321, 15.761], [6.142, 4.179, 14.816], [9.786, 10.308, 13.279], [8.107, 0.657, 12.695], [5.271, 7.004, 15.968], [5.33, 1.91, 18.193], [10.024, 7.143, 18.067], [6.077, 9.183, 15.11], [8.882, 5.742, 12.724], [6.925, 0.603, 14.872], [9.872, 9.018, 14.876], [9.684, 3.612, 18.037], [7.529, 7.294, 12.071], [8.67, 5.494, 17.966], [6.392, 4.491, 10.468], [9.172, 8.7, 16.883], [1.029, 7.124, 20.016], [10.205, 0.519, 16.036], [9.018, 9.374, 9.787], [7.134, 2.568, 15.471], [7.874, 2.337, 17.493]]}, "run_times": ["melt and quench of 2 cells with the learned potential PET-MAD, 64 runs (166 atoms): 2,064 to 6,425 s each on 4 vCPUs (AMD EPYC, Intel Xeon).", "r²SCAN relaxation, 127 runs (166 atoms): 439 to 4,465 s each on 16 vCPUs (AMD EPYC, Intel Xeon).", "HSE06 single point, 4 runs (166 atoms): 802 to 1,595 s each on 16 vCPUs (AMD EPYC, Intel Xeon).", "r²SCAN relaxation, with no result as it passed its time limit: 21,604 s on 16 vCPUs (AMD EPYC)."]}